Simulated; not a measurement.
{"formula": "Mn2GaCr3S8", "space_group": "R-3m", "property": "refractive index and optical absorption", "method": {"name": "r²SCAN by independent particles, moved to HSE06's gap, without excitons, local fields, phonons or spin–orbit coupling", "program": "dft", "known_error": "We have no test on magnets, and in our tests on 54 other crystals with direct gaps over 1.2 eV, it missed the refractive index measured below the gap by 3% on average."}, "notes": ["In a magnet one shift for all transitions is crude, and those within an ion's own shell, which colour many such crystals, are missing.", "HSE06 can open a false gap in a magnetic chalcogenide, pnictide or intermetallic compound of V, Cr, Fe, Co or Ni that is really a metal, or make a real gap far too wide: in one of our tests three times the measured one.", "The onsets share the error of HSE06's gap. In our tests on 44 magnetic insulators of 3d metals, HSE06 missed the measured gap, mostly an edge of absorption, by 0.7 eV on average, and was usually too wide.", "The remaining notes are on the crystal's structure and ground state.", "r²SCAN can choose the wrong magnetic order, or give one to a crystal that really has none."], "caution": "Some of these results are doubtful; see the notes after them.", "structure": {"cell": {"a": 7.166, "c": 17.578}, "sites": [["Mn", "6c", 0, 0, 0.3752], ["Ga", "3a", 0, 0, 0], ["Cr", "9d", 0.5, 0, 0.5], ["S", "6c", 0, 0, 0.2384], ["S", "18h", 0.1532, 0.8468, 0.088]], "relaxed_in": "r²SCAN", "starting_structure": "a calculated one from the Materials Project"}, "values": {"refractive_index_at_long_wavelengths": 2.77, "electronic_permittivity": 7.69, "refractive_index_at_589_nm": 3.1, "refractive_index_at_589_nm_by_polarisation": {"across c": 3.09, "along c": 3.1}, "birefringence_at_long_wavelengths": 0.013, "birefringence_at_589_nm": 0.006, "abbe_number": null, "onset_of_direct_absorption_at_1_per_μm_eV": 2.26, "onset_above_band_gap_eV": 0.46, "onset_of_direct_absorption_at_10_per_μm_eV": 2.8, "direct_absorption_at_589_nm_per_μm": 0.59, "efficiency_of_an_ideal_solar_cell_0.5_μm_thick_by_direct_absorption_percent": 18.9}, "ground_state": {"method": "r²SCAN", "program": "dft", "energy_above_hull_meV_per_atom": 22, "magnetic_order": "antiferromagnetic"}, "notes_on_the_results": {"notes": ["Every transition is moved up by 0.69 eV, which makes the least direct gap 1.80 eV, as in HSE06. That is also its band gap.", "The transition across r²SCAN's least direct gap is weak: its Kane energy 2|p|²/m is 0.43 eV, as a mean over polarisations (0.65 across c and 0.00 along c). That is summed over the 2 transitions within about 0.03 eV of the lowest. The first transition at that point whose mean Kane energy is 1 eV or more lies 1.63 eV higher.", "Direct absorption that is under 1 per μm, but can still matter in a thick piece, begins at the least direct gap of 1.80 eV.", "Some polarisation reaches 1 per μm at 1.87 eV, but from 2.06 to 2.24 eV none does, and only at 2.51 eV do they all. By axis, it is first reached at 1.87 eV across c and 2.51 eV along c. In between, the strongest absorption falls back to 0.58 per μm, at 2.21 eV.", "Up to 9 eV, the mean ε₂, smoothed, has a peak of 9.3 at 3.9 eV.", "Light of 589 nm lies above the direct gap, so the index there is the real part of a complex one, which we haven't tested and which can change fast with the wavelength. The mean index rises by 0.3223 from 656 to 486 nm, for an Abbe number of 6.5, which doesn't count, since the crystal absorbs at or near those wavelengths.", "Sunlight (AM1.5G) offers 19.6 mA/cm² above the band gap of 1.80 eV, of which a film 500 nm thick on a mirror, with no reflection at its front, absorbs 13.7. With only the radiative loss of a perfect absorber with that gap, a film's efficiency would be 18.9%.", "A weaker band lies below the main absorption, and the onset at 1 per μm may be either's.", "The remaining notes are on the crystal's structure and ground state.", "Without a U, the gap in r²SCAN of a compound with moments on an open d shell can be several times too narrow."]}, "run_times": {"this_property": ["HSE06 single point with band energies (28 atoms, 16 k-points, bands at 3 k-points, spin-polarised): 77 s on 16 vCPUs (AMD EPYC).", "r²SCAN single point with independent-particle optics, 2 runs (28 atoms, 98 k-points, spin-polarised): 46 s (1 k-point for the optics, 89 empty bands) and 18 min (152 empty bands) on 16 vCPUs (AMD EPYC).", "Together these used 5.4 vCPU-hours."]}}